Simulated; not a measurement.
{"formula": "Pt2RhO6", "space_group": "C2/m", "property": "a calculation that gave no result", "of": {"calculation": "a fit to the energies of spin orders", "settings": {"transition": "Néel"}}, "method": {"name": "a fit to the energies of spin orders, for the crystal as relaxed in r²SCAN+rVV10", "program": "The DFT code for the ground state"}, "notes": ["The remaining notes are on the crystal's structure and ground state.", "Without a U, the gap in r²SCAN+rVV10 of a compound with moments on an open d shell can be several times too narrow.", "The magnetic orders were compared without spin–orbit coupling, which is strong on Rh, and can change which is lowest.", "r²SCAN+rVV10 can choose the wrong magnetic order, or give one to a crystal that really has none."], "structure": {"cell": {"a": 12.315, "b": 3.095, "c": 5.501, "beta": 92.63}, "sites": [["Pt", "4i", 0.3335, 0, 0.6685], ["Rh", "2a", 0, 0, 0], ["O", "4i", 0.1604, 0, 0.0968], ["O", "4i", 0.1724, 0, 0.5687], ["O", "4i", 0.4914, 0, 0.7695]], "relaxed_in": "r²SCAN+rVV10", "starting_structure": "a calculated one from the Alexandria database"}, "ground_state": {"method": "r²SCAN+rVV10", "program": "dft", "energy_above_hull_meV_per_atom": 129, "magnetic_order": "antiferromagnetic"}, "notes_on_the_results": {"notes": ["The calculation in r²SCAN+rVV10 gave no ordering temperature. The couplings were to be fitted to the energies of collinear orders. 16 runs were made, in cells of up to 36 atoms, of which 14 are left out, for moments that changed their sizes or directions. The k-meshes have 96 to 120 points. That leaves too few to fix the couplings, so there are no values. Spins that turn over or change size with their order don't follow a Heisenberg model."]}, "run_times": {"this_calculation": ["r²SCAN+rVV10 single point, 30 runs (spin-polarised): from 8 s (18 atoms, 96 k-points) to 2.8 min (36 atoms, 48 k-points) on 16 vCPUs, summing to 14 min."]}}